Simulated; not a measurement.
{"formula": "WF6", "space_group": "Pnma", "property": "band gap under pressure", "method": {"name": "r²SCAN+rVV10, from cells of slightly less and more volume with the shape and atoms relaxed, at 0 K", "program": "dft", "known_error": "In our tests of r²SCAN on nine mostly stiff crystals without moments, the gap's dE/d ln V was on average 1.0 eV from the measured one and its dE/dP 7 meV per GPa, though a soft crystal's error per GPa can be many times that."}, "notes": ["Its molecules, chains or layers are only weakly bound to one another, so the modulus, and any slope per GPa, is rough.", "The slopes leave out spin–orbit coupling, which can change them.", "The remaining notes are on the crystal's structure and ground state.", "In a crystal of molecules, the gap in r²SCAN+rVV10 was typically 35 to 45% narrower than by G₀W₀ in our tests.", "With spin–orbit coupling a gap in r²SCAN+rVV10 is usually too narrow, so it needn't be nearer the real one than the gap without."], "caution": "Some of these results are doubtful; see the notes after them.", "structure": {"cell": {"a": 9.209, "b": 8.42, "c": 4.88}, "sites": [["W", "4c", 0.127, 0.25, 0.0842], ["F", "4c", 0.0096, 0.25, 0.7797], ["F", "4c", 0.2439, 0.25, 0.3903], ["F", "8d", 0.0125, 0.096, 0.2414], ["F", "8d", 0.2413, 0.0956, 0.9289]], "relaxed_in": "r²SCAN+rVV10", "starting_structure": "a measured one from the Crystallography Open Database"}, "values": {"gap_slope_with_pressure_meV_per_GPa": -49.1, "gap_slope_with_log_volume_eV": 0.74, "least_direct_gap_slope_with_log_volume_eV": 0.74, "hydrostatic_bulk_modulus_GPa": 15.1}, "ground_state": {"method": "r²SCAN+rVV10", "program": "dft", "energy_above_hull_meV_per_atom": 0, "band_gap_eV": 5.56, "band_gap_with_spin_orbit_eV": 5.44, "magnetic_order": "none"}, "notes_on_the_results": {"notes": ["With 2% less and more volume (steps of 0.02 in ln V), and the shape and atoms relaxed, the pressure changes by +0.33 and −0.27 GPa, which is a bulk modulus of 15.1 GPa. Each 1% of volume changes a by 0.34%, b by 0.33% and c by 0.33%.", "The r²SCAN+rVV10 gap changes by −15 meV when squeezed and by +15 meV when stretched, so dE/d ln V is 0.74 eV and dE/dP is −49.1 meV per GPa.", "The gap stays direct, so the least direct gap has nearly the same slope.", "A slope of under 1 eV in the volume is within the method's error, so even its sign is unsure.", "The remaining notes are on the crystal's structure and ground state.", "Its volume ends 6% smaller than in the measured structure from which it began. The calculation leaves out thermal and zero-point expansion."]}, "run_times": {"this_property": ["r²SCAN+rVV10 relaxation in a fixed cell, 8 runs (28 atoms, 108 k-points): from 9 s to 20 s (both of those: 2 steps) on 16 vCPUs, summing to 2.0 min.", "r²SCAN+rVV10 single point with band energies, 3 runs (28 atoms, 24 k-points, bands at 46 k-points): 11 to 13 s each on 16 vCPUs (Intel Xeon), summing to 36 s.", "Together these used 41 vCPU-minutes."]}}